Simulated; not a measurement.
{"material": "Pb(111) on MgO(001) (rock salt structure)", "family": "metal films on oxides and halides", "design": {"metal": "Pb(111)", "substrate": "MgO(001)"}, "interface": "Pb(111) on MgO(001) (rock salt structure)", "metal_structure": "fcc", "model": "A clean film on a clean face, at 0 K. It is strained to a common cell with at least six of its atoms to a layer, and never to a smaller one or a multiple of that, even where the two lattices match, so it usually meets the face at many different sites. The work of adhesion is the work to part them, or twice the metal's surface energy if that is less. The contact angle follows from it by the Young–Dupré equation.", "method": "r²SCAN+rVV10 with PAW, in the DFT code. The learned potential PET-MAD searched for the face's reconstruction and the film's placing, and DFT relaxed the lowest that it found, with the ceramic's lower half held and the film's outer layers rigid. There is no dipole correction. The metal's surface energy is for the film's own strain, by r²SCAN+rVV10, with its own PAW datasets and a smooth cutoff centred on 330 eV. The crystal was strained in the plane as the film is, and its planes' spacing was relaxed. A slab of eight such planes, with one cell in the plane and so no room to reconstruct, was relaxed along its normal, and counted from that crystal. Left free, its planes had moved sideways by under 0.5 Å. With no strain that method gives 0.45 J/m², against 0.47 at 450 eV in the DFT code. Each material's crystal and the ceramic's surface energy were calculated once beforehand, and aren't among this design's timed runs. The crystals are from the DFT code, and a surface energy whose method isn't given above is from the DFT code.", "check_against_measurements": {"summary": "The work of adhesion was compared with published wetting, mostly read at second hand (Harding 1970, Ogino 1973, Li 1992, Gladkikh 2015, and others). Nearly all is of liquid drops, whose works were divided by 0.78, the median ratio of the liquids' measured tensions to the calculated surface energies. On 46 pairs, changes were 0.73 J/m² off, against 0.84 for predicting none, but changes of substrate alone were no better than predicting none, and Fe, Co and Ni on silica came out about 1 J/m² too low. So the least change is supported only for a change of metal. A single contact angle, fitted to all pairs, does better, at 0.60. Pairs that reacted in the laboratory were left out, though some are allowed here, such as Ti on MgO. The angle was not scored, and the height and the barrier are unchecked. Three pairs that were found later, on Y₂O₃ and BaTiO₃, were missed by 0.4 to 0.6 J/m², and leave those figures nearly as they are. Only 16 of the listed crystals were compared, so the rest are unchecked, as are films of Sb, Bi and compounds.", "properties": {"work of adhesion": {"bar": "missed, with an error in a change of 0.73 J/m² where at most 0.45 was allowed, and 73% of signs right where 80% were needed", "least_change_taken_as_resolved": "0.8 J/m²"}}, "failed": {"a work of adhesion's change between two substrates": "an error in a change of 0.68 J/m², against a bar of 0.45 and 0.60 for predicting no change"}}, "caution": "Some of these results are doubtful; see the notes after them.", "work_of_adhesion_J_per_m2": 0.45, "work_to_part_J_per_m2": 0.45, "work_to_part_before_sides_relax_J_per_m2": 0.46, "work_to_part_by_PET_MAD_J_per_m2": 0.19, "given_back_as_sides_relax_J_per_m2": {"film": 0.01, "ceramic": 0.0}, "contact_angle_degrees": 89, "metal_surface_energy_J_per_m2": 0.44, "ceramic_surface_energy_mean_of_both_faces_J_per_m2": 1.26, "first_layer_above_highest_ceramic_atom_angstrom": 3.22, "first_layer_to_nearest_ceramic_atom": {"Pb–O": {"least_angstrom": 3.17, "mean_angstrom": 3.34, "film_atoms": 7, "film_atoms_near_the_least": 6, "near_means_within_angstrom": 0.35}, "Pb–Mg": {"least_angstrom": 3.62, "mean_angstrom": 3.68, "film_atoms": 7, "film_atoms_near_the_least": 7, "near_means_within_angstrom": 0.35}}, "in_the_top_angstrom_of_a_cell_of_the_bare_face": "1 O and 1 Mg", "area_angstrom2": 70.4, "film_principal_strains": [-0.0222, -0.0322], "angle_as_laid_between_film_shortest_in_plane_bond_and_face_shortest_repeat_degrees": 0.0, "k_mesh": [5, 2, 1], "electron_barrier_with_HSE06_edges_eV": 3.65, "ceramic_HSE06_gap_on_its_mesh_eV": 6.61, "barrier_range_over_the_middle_atoms_eV": 0.07, "barrier_definition": "The bulk's HSE06 conduction edge, lined up on the electrostatic potential at the slab's middle atoms, less the slab's r²SCAN+rVV10 Fermi level. The range is the span of those atoms' line-ups. That span is between single sites of a thin, relaxed slab, and isn't the mean's error. In 173 test designs the innermost atoms alone moved the mean by at most about 0.25 eV.", "structure_relaxed_by_PET_MAD": {"cell_angstrom": [[-5.933, 0.0, 0.0], [-2.966, -11.866, 0.0], [0.0, 0.0, 29.757]], "elements": ["O", "O", "O", "O", "O", "O", "O", "O", "Mg", "Mg", "Mg", "Mg", "Mg", "Mg", "Mg", "Mg", "O", "O", "O", "O", "O", "O", "O", "O", "Mg", "Mg", "Mg", "Mg", "Mg", "Mg", "Mg", "Mg", "O", "O", "O", "O", "O", "O", "O", "O", "Mg", "Mg", "Mg", "Mg", "Mg", "Mg", "Mg", "Mg", "O", "O", "O", "O", "O", "O", "O", "O", "Mg", "Mg", "Mg", "Mg", "Mg", "Mg", "Mg", "Mg", "Pb", "Pb", "Pb", "Pb", "Pb", "Pb", "Pb", "Pb", "Pb", "Pb", "Pb", "Pb", "Pb", "Pb", "Pb", "Pb", "Pb", "Pb", "Pb", "Pb", "Pb", "Pb", "Pb", "Pb", "Pb", "Pb", "Pb", "Pb"], "positions_angstrom": [[-4.45, -7.416, 5.5], [-4.45, -4.45, 5.5], [-4.45, -1.483, 5.5], [-7.416, -7.416, 5.5], [-1.483, -4.45, 5.5], [-1.483, -1.483, 5.5], [-4.45, -10.383, 5.5], [-7.416, -10.383, 5.5], [-5.933, -8.9, 5.54], [-5.933, -5.933, 5.54], [-5.933, -2.967, 5.54], [-2.966, -8.9, 5.54], [-2.966, -5.933, 5.54], [-2.966, -2.967, 5.54], [-2.966, -0.0, 5.54], [0.0, -0.0, 5.54], [-5.933, -8.899, 7.622], [-5.933, -5.933, 7.622], [-5.933, -2.966, 7.622], [-2.966, -8.899, 7.622], [-2.966, -5.933, 7.622], [-2.966, -2.966, 7.622], [-2.966, 0.0, 7.622], [0.0, 0.0, 7.622], [-4.45, -7.416, 7.622], [-4.45, -4.45, 7.622], [-4.45, -1.483, 7.622], [-7.416, -7.416, 7.622], [-1.483, -4.45, 7.622], [-1.483, -1.483, 7.622], [-4.45, -10.383, 7.622], [-7.416, -10.383, 7.622], [-4.448, -7.416, 9.722], [-4.447, -4.449, 9.724], [-4.447, -1.483, 9.724], [-7.416, -7.416, 9.722], [-1.484, -4.449, 9.724], [-1.483, -1.484, 9.724], [-4.449, -10.383, 9.722], [-7.414, -10.383, 9.722], [-5.932, -8.899, 9.726], [-5.932, -5.933, 9.727], [-5.932, -2.966, 9.728], [-2.966, -8.899, 9.727], [-2.966, -5.933, 9.727], [-2.965, -2.966, 9.727], [-2.965, 0.001, 9.727], [0.001, 0.0, 9.728], [-5.931, -8.899, 11.831], [-5.93, -5.934, 11.827], [-5.93, -2.966, 11.829], [-2.964, -8.899, 11.829], [-2.964, -5.933, 11.839], [-2.964, -2.966, 11.844], [-2.964, 0.001, 11.84], [0.003, 0.001, 11.829], [-4.449, -7.417, 11.827], [-4.448, -4.451, 11.828], [-4.448, -1.483, 11.828], [-7.414, -7.417, 11.827], [-1.48, -4.451, 11.83], [-1.479, -1.483, 11.83], [-4.447, -10.382, 11.827], [-7.415, -10.382, 11.826], [-8.925, -9.822, 15.395], [-11.891, -8.153, 15.379], [-8.925, -6.429, 15.341], [-8.927, -13.221, 15.423], [-11.893, -11.542, 15.326], [-14.858, -16.623, 15.415], [-11.895, -14.916, 15.309], [-10.955, -9.858, 18.228], [-7.987, -8.151, 18.23], [-10.951, -6.466, 18.234], [-10.959, -13.245, 18.228], [-13.918, -11.542, 18.235], [-10.957, -16.63, 18.228], [-13.918, -14.937, 18.234], [-12.706, -9.789, 21.397], [-9.739, -8.094, 21.397], [-6.773, -6.399, 21.397], [-12.706, -13.179, 21.397], [-9.739, -11.484, 21.397], [-12.706, -16.57, 21.397], [-9.739, -14.874, 21.397], [-8.75, -9.789, 24.257], [-11.717, -8.094, 24.257], [-8.75, -6.399, 24.257], [-8.75, -13.179, 24.257], [-11.717, -11.484, 24.257], [-14.683, -16.57, 24.257], [-11.717, -14.874, 24.257]]}, "structure_relaxed_by_DFT": {"cell_angstrom": [[-5.933, 0.0, 0.0], [-2.966, -11.866, 0.0], [0.0, 0.0, 29.757]], "elements": ["O", "O", "O", "O", "O", "O", "O", "O", "Mg", "Mg", "Mg", "Mg", "Mg", "Mg", "Mg", "Mg", "O", "O", "O", "O", "O", "O", "O", "O", "Mg", "Mg", "Mg", "Mg", "Mg", "Mg", "Mg", "Mg", "O", "O", "O", "O", "O", "O", "O", "O", "Mg", "Mg", "Mg", "Mg", "Mg", "Mg", "Mg", "Mg", "O", "O", "O", "O", "O", "O", "O", "O", "Mg", "Mg", "Mg", "Mg", "Mg", "Mg", "Mg", "Mg", "Pb", "Pb", "Pb", "Pb", "Pb", "Pb", "Pb", "Pb", "Pb", "Pb", "Pb", "Pb", "Pb", "Pb", "Pb", "Pb", "Pb", "Pb", "Pb", "Pb", "Pb", "Pb", "Pb", "Pb", "Pb", "Pb", "Pb", "Pb"], "positions_angstrom": [[-4.45, -7.416, 5.5], [-4.45, -4.45, 5.5], [-4.45, -1.483, 5.5], [-7.416, -7.416, 5.5], [-1.483, -4.45, 5.5], [-1.483, -1.483, 5.5], [-4.45, -10.383, 5.5], [-7.416, -10.383, 5.5], [-5.933, -8.9, 5.54], [-5.933, -5.933, 5.54], [-5.933, -2.967, 5.54], [-2.966, -8.9, 5.54], [-2.966, -5.933, 5.54], [-2.966, -2.967, 5.54], [-2.966, -0.0, 5.54], [0.0, -0.0, 5.54], [-5.933, -8.899, 7.622], [-5.933, -5.933, 7.622], [-5.933, -2.966, 7.622], [-2.966, -8.899, 7.622], [-2.966, -5.933, 7.622], [-2.966, -2.966, 7.622], [-2.966, 0.0, 7.622], [0.0, 0.0, 7.622], [-4.45, -7.416, 7.622], [-4.45, -4.45, 7.622], [-4.45, -1.483, 7.622], [-7.416, -7.416, 7.622], [-1.483, -4.45, 7.622], [-1.483, -1.483, 7.622], [-4.45, -10.383, 7.622], [-7.416, -10.383, 7.622], [-4.447, -7.416, 9.719], [-4.445, -4.449, 9.721], [-4.445, -1.483, 9.722], [-7.415, -7.416, 9.719], [-1.484, -4.449, 9.721], [-1.484, -1.483, 9.722], [-4.45, -10.383, 9.72], [-7.412, -10.383, 9.72], [-5.931, -8.899, 9.72], [-5.931, -5.933, 9.721], [-5.931, -2.966, 9.722], [-2.964, -8.9, 9.721], [-2.965, -5.933, 9.721], [-2.965, -2.967, 9.721], [-2.965, 0.0, 9.721], [0.002, -0.0, 9.722], [-5.929, -8.899, 11.838], [-5.929, -5.934, 11.829], [-5.929, -2.967, 11.827], [-2.963, -8.9, 11.832], [-2.963, -5.934, 11.843], [-2.963, -2.967, 11.854], [-2.963, 0.001, 11.85], [0.004, 0.0, 11.827], [-4.447, -7.417, 11.808], [-4.451, -4.452, 11.811], [-4.452, -1.483, 11.813], [-7.412, -7.416, 11.808], [-1.475, -4.451, 11.809], [-1.474, -1.483, 11.811], [-4.443, -10.382, 11.808], [-7.416, -10.381, 11.81], [-8.917, -9.839, 15.1], [-11.885, -8.216, 15.075], [-8.919, -6.443, 15.056], [-8.92, -13.256, 15.125], [-11.891, -11.593, 15.032], [-14.851, -16.675, 15.112], [-11.891, -14.945, 15.022], [-10.948, -9.833, 17.862], [-7.979, -8.173, 17.871], [-10.942, -6.444, 17.856], [-10.954, -13.235, 17.869], [-13.907, -11.557, 17.865], [-10.951, -16.642, 17.872], [-13.906, -14.933, 17.859], [-12.884, -9.773, 20.93], [-9.918, -8.078, 20.93], [-6.951, -6.382, 20.93], [-12.884, -13.163, 20.93], [-9.918, -11.468, 20.93], [-12.884, -16.553, 20.93], [-9.918, -14.858, 20.93], [-8.929, -9.773, 23.791], [-11.896, -8.078, 23.791], [-8.929, -6.382, 23.791], [-8.929, -13.163, 23.791], [-11.896, -11.468, 23.791], [-14.862, -16.553, 23.791], [-11.896, -14.858, 23.791]]}, "notes_on_the_results": {"warnings": ["To fit the cell, the film's area is reduced by over 5%. The metal's surface energy is that strained film's. The comparison with measurements used unstrained ones, so it doesn't test this one.", "The work to part, the contact angle and any cap on the work of adhesion are the strained film's too. A thick film or a drop would shed the strain, and its values would need a less strained cell."]}, "run_times": ["search of a film's placings with PET-MAD (92 atoms): 45 s on 16 vCPUs (AMD EPYC).", "r²SCAN+rVV10 relaxation of a slab, 5 runs (28 to 92 atoms): 31 to 380 s each on 16 vCPUs (AMD EPYC, Intel Xeon).", "r²SCAN+rVV10 relaxation of a joined cell (92 atoms): 167 s on 16 vCPUs (AMD EPYC).", "r²SCAN+rVV10 relaxation of a bare slab, 2 runs (64 atoms): 42 to 102 s each on 16 vCPUs (AMD EPYC).", "r²SCAN+rVV10 relaxation of a bare film in the DFT code, 2 runs (28 atoms): 44 to 78 s each on 16 vCPUs (AMD EPYC).", "r²SCAN+rVV10 single point of a crystal (2 atoms): 12 s on 16 vCPUs (Intel Xeon).", "HSE06 single point of a crystal (2 atoms): 19 s on 16 vCPUs (Intel Xeon).", "r²SCAN+rVV10 single point of a joined cell (92 atoms): 41 s on 16 vCPUs (AMD EPYC).", "r²SCAN+rVV10 relaxation of a metal's crystal and slab, 4 runs (8 atoms): 11 to 36 s each on 16 vCPUs (AMD EPYC, Intel Xeon)."]}